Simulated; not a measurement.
{"formula": "HgIn2S4", "space_group": "Fd-3m", "property": "elastic stiffness", "method": {"name": "r²SCAN, from the stresses under strains of about 1% with the atoms relaxed, at 0 K", "program": "dft", "known_error": "In our tests of r²SCAN on semiconductors and insulators without moments, the bulk modulus was typically 6% from the measured one (167 crystals), and the shear modulus 4%, mostly too high (57)."}, "notes": ["The constants are the independent ones, in Voigt's notation.", "The first three moduli are a polycrystal's, as Hill's means of Reuss's and Voigt's bounds, and they give the sound speeds and the Debye temperature. The hydrostatic bulk modulus is a single crystal's, in the limit of zero pressure. The minimum conductivity is Cahill's estimate of what vibrations alone would carry in the same solid fully disordered, at high temperature, and isn't the crystal's.", "An elastically stable crystal can still have unstable vibrations.", "The values leave out spin–orbit coupling."], "caution": "Some of these results are doubtful; see the notes after them.", "structure": {"origin_choice": 2, "cell": {"a": 10.943}, "sites": [["Hg", "8a", 0.125, 0.125, 0.125], ["In", "16d", 0.5, 0.5, 0.5], ["S", "32e", 0.2601, 0.2601, 0.2601]], "relaxed_in": "r²SCAN", "starting_structure": "a measured one from the Crystallography Open Database"}, "values": {"bulk_modulus_GPa": 72.3, "shear_modulus_GPa": 22.9, "young_modulus_GPa": 62.1, "poisson_ratio": 0.36, "elastically_stable": true, "elastic_constants_GPa": {"C11": 86.7, "C12": 65.0, "C44": 37.6}, "density_g_per_cm3": 5.66, "hydrostatic_bulk_modulus_GPa": 72.3, "bulk_modulus_bounds_GPa": [72.3, 72.3], "shear_modulus_bounds_GPa": [18.9, 26.9], "universal_anisotropy_index": 2.1, "bulk_over_shear_modulus": 3.16, "young_moduli_along_x_y_z_GPa": [31.0, 31.0, 31.0], "linear_compressibilities_along_x_y_z_per_TPa": [4.61, 4.61, 4.61], "longitudinal_sound_speed_km_per_s": 4.26, "transverse_sound_speed_km_per_s": 2.01, "mean_sound_speed_km_per_s": 2.26, "debye_temperature_K": 236, "minimum_lattice_thermal_conductivity_W_per_m_K": 0.56}, "measured": ["Measured: density 5.815 g/cm³ (spinel, X-ray density).", "Measured: density 5.79 g/cm³ (spinel)."], "ground_state": {"method": "r²SCAN", "program": "dft", "energy_above_hull_meV_per_atom": 0, "magnetic_order": "none"}, "notes_on_the_results": {"notes": ["The crystal is so anisotropic that its polycrystal's shear modulus, and what follows from that, is only a rough guide.", "The remaining notes are on the crystal's structure and ground state.", "Learned potentials relaxed some other structures of this formula and put them higher, and DFT didn't calculate them, so one may still be lower.", "Without spin–orbit coupling, a narrow gap in r²SCAN of a compound of Sb, Te, Hg or Tl can be too wide as well as too narrow."]}, "run_times": {"this_property": ["r²SCAN relaxation in a fixed cell for the elastic constants, 3 runs (14 atoms, 6×6×6 k-mesh): from 7 s (1 step) to 23 s (4 steps) on 16 vCPUs (AMD EPYC), summing to 49 s."]}}